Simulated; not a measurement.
{"formula": "Hf2CN", "space_group": "R-3m", "property": "shifts of the vibrations at Γ with pressure", "method": {"name": "harmonic modes at Γ, from force constants by perturbation theory in r²SCAN, in cells with 2% less and more volume, with the shape and atoms relaxed", "program": "The DFT code, with our own scripts for the modes and their slopes", "known_error": "In our only test on a metal, Sb, the slope was nearly twice the measured one, while in 14 insulators without moments, half of 62 measured slopes, all under 10 cm⁻¹ per GPa, were met within 0.4."}, "notes": ["A Grüneisen parameter is −d ln ν/d ln V, and a slope is that times the frequency over the bulk modulus, both at zero pressure and 0 K.", "In our tests, two codes' Grüneisen parameters differed by up to 0.15 for lines above 170 cm⁻¹, and mostly by up to 0.4 for those from 90 to 150, and none under 90 was compared. For a line near 90 cm⁻¹ that pressure softens fast, they were −5.9 and −4.4.", "In our tests on 20 non-magnetic metals in r²SCAN, 1.5 times the k-points along each axis changed the highest line's Grüneisen parameter by 3% or less in 18, and by 10 and 14% in the other two.", "The k-points can move a metal's low modes far: in our tests a denser mesh raised one by half in one metal, and made a large imaginary one real in another.", "The values leave out spin–orbit coupling."], "caution": "Some of these results are doubtful; see the notes after them.", "values": {"highest_mode_slope_cm-1_per_GPa": 3.2, "highest_mode_gruneisen_parameter": 1.28, "least_gruneisen_parameter_of_modes_from_50_cm-1": 1.28, "modes": [{"frequency_cm-1": 122, "symmetry": "Eg", "allowed_in": "Raman", "gruneisen_parameter": 2.3, "slope_cm-1_per_GPa": 1.1, "kinetic_energy_and_motion": "Hf 100%"}, {"frequency_cm-1": 222, "symmetry": "A1g", "allowed_in": "Raman", "gruneisen_parameter": 1.42, "slope_cm-1_per_GPa": 1.2, "kinetic_energy_and_motion": "Hf 100%"}, {"frequency_cm-1": 445, "symmetry": "Eu", "allowed_in": "infrared", "gruneisen_parameter": 2.22, "slope_cm-1_per_GPa": 3.8, "kinetic_energy_and_motion": "N 92%; stretches Hf–N"}, {"frequency_cm-1": 483, "symmetry": "A2u", "allowed_in": "infrared", "gruneisen_parameter": 1.93, "slope_cm-1_per_GPa": 3.5, "kinetic_energy_and_motion": "N 74%, C 20%; stretches Hf–N"}, {"frequency_cm-1": 592, "symmetry": "Eu", "allowed_in": "infrared", "gruneisen_parameter": 1.38, "slope_cm-1_per_GPa": 3.1, "kinetic_energy_and_motion": "C 94%; stretches Hf–C"}, {"frequency_cm-1": 661, "symmetry": "A2u", "allowed_in": "infrared", "gruneisen_parameter": 1.28, "slope_cm-1_per_GPa": 3.2, "kinetic_energy_and_motion": "C 77%, N 23%; stretches Hf–C"}], "bulk_modulus_GPa": 263, "percent_change_of_axes_for_1_percent_of_volume": {"a": 0.33, "c": 0.34}}, "structure": {"cell": {"a": 3.242, "c": 15.892}, "sites": [["Hf", "6c", 0, 0, 0.2514], ["C", "3a", 0, 0, 0], ["N", "3b", 0, 0, 0.5]], "relaxed_in": "r²SCAN", "starting_structure": "a calculated one from the Materials Project"}, "ground_state": {"method": "r²SCAN", "program": "dft", "energy_above_hull_meV_per_atom": 9, "magnetic_order": "none"}, "notes_on_the_results": {"notes": ["If it's really a metal, free electrons largely hide the infrared lines.", "A separate calculation of its harmonic spectrum, by frozen waves, found no imaginary mode at its own wavevectors.", "The remaining notes are on the crystal's structure and ground state.", "The crystal lies 9 meV per atom above another structure of this formula, one from our own calculations in space group I4_1/amd."]}, "run_times": {"this_property": ["r²SCAN relaxation in a fixed cell, 3 runs (4 atoms, 4,000 k-points): from 17 s (3 steps) to 25 s (1 step) on 4 vCPUs, summing to 65 s.", "r²SCAN relaxation in a fixed cell, 2 runs (4 atoms, 4,000 k-points): 9 s (2 steps) and 21 s (3 steps) on 16 vCPUs (Intel Xeon).", "r²SCAN DFPT Γ-point phonons with their ground state, 3 runs (4 atoms, 4,000 k-points): 14 to 17 min each on 16 vCPUs (Intel Xeon), summing to 46 min.", "Together these used 13 vCPU-hours."]}}